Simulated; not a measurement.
{"formula": "RbTlO2", "space_group": "R-3m", "property": "lattice thermal conductivity", "of": {"temperature_K": 300}, "method": {"name": "the phonons' Boltzmann equation with three-phonon, four-phonon and isotope scattering, and wave-like tunnelling between branches, on forces from r²SCAN", "program": "The DFT code, phono3py 4.13 and FourPhonon 1.3, with our own scripts for the force constants", "known_error": "In our test of r²SCAN near 300 K on 7 crystals with such strongly damped phonons, it was typically a factor of 1.4 from the measured value, and mostly too low."}, "notes": ["The crystal is taken as perfectly ordered, and any mixing of its elements on one kind of site, as in a solid solution, would usually lower the conductivity, and greatly if their masses differ widely.", "The conductivity is a mean over directions, for the perfect lattice as it is at 0 K, whether or not that survives to this temperature.", "The force constants were fitted to the forces in 108 randomly displaced supercells, with Born charges found by perturbation theory with r²SCAN.", "The strongest bonds set the cubic forces' share, which says little of a loosely held atom.", "The carriers' medians are weighted by the heat that each mode carries, and that of the free path needn't be the product of the other two. These medians follow whichever modes still carry the heat, so more scattering can raise them.", "Branches are counted from the lowest at each wavevector.", "The phonons' mesh has 3,969 wavevectors, and a listed mode's share of the heat is that of all its equivalent wavevectors together. The modes nearest Γ also stand for the longer waves that the mesh misses, so their shares, and those of the lowest frequencies, depend on the mesh.", "Tunnelling between branches is in the conductivity, and is left out of the shares of the heat and of the medians.", "The grains' walls are taken to scatter every phonon. The values by axis within one grain have the bulk crystal's tunnelling.", "Wavevectors q are in the reciprocal axes of the conventional cell.", "The vibrations are calculated without spin–orbit coupling, which can shift them with such heavy atoms.", "The remaining notes are on the crystal's structure and ground state.", "The gap in r²SCAN is typically 20 to 30% too narrow, by our tests."], "caution": "Some of these results are doubtful; see the notes after them.", "values": {"conductivity_W_per_m_K": 4.1, "conductivity_by_axis_W_per_m_K": {"a": 4.6, "b": 4.6, "c": 3.1}, "isotopically_pure_conductivity_W_per_m_K": 4.1, "conductivity_in_100_nm_grains_W_per_m_K": 3.3, "conductivity_by_axis_within_one_100_nm_grain_W_per_m_K": {"a": 3.9, "b": 3.9, "c": 2.2}, "frequency_below_which_heat_is_carried_in_100_nm_grains_cm-1": {"50%": 77, "90%": 211}, "percent_of_heat_by_the_lowest_three_branches_in_100_nm_grains": 60, "lattice_thermal_diffusivity_mm2_per_s": 1.8, "isochoric_heat_capacity_MJ_per_m3_K": 2.21, "heat_carriers": {"median_free_path_nm": 10, "median_speed_km_per_s": 2.0, "median_lifetime_ps": 5.2, "percent_of_heat_capacity_that_carries_half_the_heat": 4.2}, "frequency_below_which_heat_is_carried_cm-1": {"50%": 67, "90%": 134}, "percent_of_heat_by_frequency_cm-1": {"0 to 25": 14, "25 to 50": 22, "50 to 75": 20, "75 to 100": 22, "100 to 125": 10, "125 to 150": 3, "150 to 175": 0, "175 to 200": 0, "200 to 225": 1, "225 to 250": 3, "over 250": 5}, "percent_of_heat_by_branch": {"1": 13, "2": 29, "3": 24, "4": 14, "5": 9, "6": 3, "7 to 12": 8}, "modes_that_carry_the_most_heat": [{"branch": 3, "at": "q = (1/21, 0, 0)", "equivalent_wavevectors": 6, "frequency_cm-1": 21, "speed_km_per_s": 4.1, "lifetime_ps": 38, "percent_of_heat": 2.6}, {"branch": 3, "at": "q = (0, 0, 1/3)", "equivalent_wavevectors": 2, "frequency_cm-1": 24, "speed_km_per_s": 4.1, "lifetime_ps": 76, "percent_of_heat": 2.3}, {"branch": 3, "at": "q = (0, 1/21, 1/3)", "equivalent_wavevectors": 6, "frequency_cm-1": 31, "speed_km_per_s": 3.8, "lifetime_ps": 34, "percent_of_heat": 2.0}, {"branch": 2, "at": "q = (0, 1/21, 1/3)", "equivalent_wavevectors": 6, "frequency_cm-1": 18, "speed_km_per_s": 2.3, "lifetime_ps": 80, "percent_of_heat": 1.7}, {"branch": 1, "at": "q = (1/21, 0, 1/3)", "equivalent_wavevectors": 6, "frequency_cm-1": 16, "speed_km_per_s": 2.0, "lifetime_ps": 70, "percent_of_heat": 1.1}, {"branch": 3, "at": "q = (1/21, 1/21, 1/3)", "equivalent_wavevectors": 12, "frequency_cm-1": 42, "speed_km_per_s": 3.7, "lifetime_ps": 11, "percent_of_heat": 1.0}, {"branch": 2, "at": "q = (1/21, 0, 1/3)", "equivalent_wavevectors": 6, "frequency_cm-1": 18, "speed_km_per_s": 2.3, "lifetime_ps": 45, "percent_of_heat": 1.0}, {"branch": 2, "at": "q = (1/21, 1/21, 1/3)", "equivalent_wavevectors": 12, "frequency_cm-1": 23, "speed_km_per_s": 2.2, "lifetime_ps": 32, "percent_of_heat": 1.0}], "heat_capacity_weighted_anharmonic_linewidth_percent_of_frequency": 4.5, "cubic_forces_at_classical_thermal_displacements_percent_of_harmonic": 24, "four_phonon_percent_of_heat_carrying_phonons_scattering": 9, "tunnelling_percent_of_conductivity": 6}, "structure": {"cell": {"a": 3.484, "c": 19.192}, "sites": [["Rb", "3a", 0, 0, 0], ["Tl", "3b", 0, 0, 0.5], ["O", "6c", 0, 0, 0.2281]], "relaxed_in": "r²SCAN", "starting_structure": "a calculated one from the Materials Project"}, "ground_state": {"method": "r²SCAN", "program": "dft", "energy_above_hull_meV_per_atom": 0, "magnetic_order": "none"}, "notes_on_the_results": {"notes": ["The conductivity would be 11% higher without four-phonon scattering, and 3% lower in the relaxation-time approximation.", "Our own correction for the longest sound waves, which phono3py's mesh samples poorly, gives 6% of the conductivity.", "Tunnelling isn't calculated again for the mean values without four-phonon scattering, with one isotope of each element and in grains, but is held at 0.23 W/(m K).", "By the fitted force constants, the lowest optical mode at Γ is 72 cm⁻¹, moving the atoms mostly perpendicular to c, with 72% of its kinetic energy on Rb and 28% on Tl; and the lowest mode of the waves that double the cell, at q = (0, 0, 3/2), is 40 cm⁻¹, moving the atoms mostly perpendicular to c, with 91% of its kinetic energy on Tl.", "At 300 K its phonons are strongly damped. Heat then also shifts their frequencies, which is left out, and can change the value by a third or more.", "A separate calculation of its harmonic spectrum, by frozen waves, found no imaginary mode at its own wavevectors."]}, "run_times": {"this_property": ["Drawing of randomly displaced supercells: 1 s on 4 vCPUs (AMD EPYC).", "r²SCAN single point, 14 runs (32 atoms): from 6 s to 18 s (both of those: 18 k-points) on 16 vCPUs, summing to 2.8 min.", "r²SCAN single point, 98 runs: from 8 s (16 atoms, 3×3×3 k-mesh) to 29 s (32 atoms, 15 k-points) on 4 vCPUs (AMD EPYC), summing to 24 min.", "r²SCAN DFPT permittivity and Born charges with their ground state (4 atoms, 432 k-points, further k-points of its own for the field's response): 40 s on 4 vCPUs (AMD EPYC).", "phono3py and FourPhonon, phonon Boltzmann transport with three-phonon scattering and randomly sampled four-phonon processes, after a fit of force constants to given forces (4 atoms, 3,969 three-phonon q-points): 4.0 min on 16 vCPUs (AMD EPYC).", "Together these used 3.5 vCPU-hours."]}}